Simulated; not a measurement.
{"formula": "Gd4RuCd", "space_group": "F-43m", "property": "Mössbauer parameters", "of": {"nucleus": "155Gd"}, "method": {"name": "r²SCAN", "program": "dft", "known_error": "In our tests its isomer shifts missed 17 measured ones by 0.02 mm/s on average, of a range of 0.7."}, "notes": ["The parameters are for atoms at rest. Velocities are for the γ ray of 86.5 keV. The coupling is eQVzz, for the ground level's tabulated quadrupole moment Q of +1270 mb (Stone, IAEA, INDC(NDS)-0833, 2021). A site's number counts its element's sites in the structure's order.", "The isomer shift is against a source in SmPd₃, from the density at the nucleus by a straight line that is fitted to the measured shifts of 17 sites. Thirteen of those sites are in closely related silicides, and none is in an oxide. In our tests on three metals, Vzz was 0.4 to 1.6 times the measured one.", "Spin–orbit coupling is left out, which can move the gradients at and beside Gd. In our tests it moved some heavy elements' by next to nothing, and Bi's in Bi₂Se₃ by over half.", "The gradients are those of the magnetic state, whose order, uneven filling of the orbitals or slight distortion can give a site a gradient or an asymmetry that the structure's symmetry forbids.", "The remaining notes are on the crystal's structure and ground state.", "r²SCAN can give a metal moments that are too large, or that the real one lacks, and can choose the wrong order."], "caution": "The crystal's structure or ground state is in some doubt; see the notes after the results.", "values": {"sites": {"Gd1": {"isomer_shift_mm_per_s": 0.07, "quadrupole_coupling_mm_per_s": -1.49, "Vzz_1e21_V_per_m2": -3.39, "asymmetry": 0, "Vzz_axis": "along ⟨111⟩"}, "Gd2": {"isomer_shift_mm_per_s": 0.13, "quadrupole_coupling_mm_per_s": -0.98, "Vzz_1e21_V_per_m2": -2.23, "asymmetry": 0.23, "Vzz_axis": "along ⟨110⟩ (towards a neighbouring Cd)"}, "Gd3": {"isomer_shift_mm_per_s": 0.04, "quadrupole_coupling_mm_per_s": -2.02, "Vzz_1e21_V_per_m2": -4.58, "asymmetry": 0.56, "Vzz_axis": "along ⟨110⟩"}}, "mean_isomer_shift_mm_per_s": 0.08}, "structure": {"cell": {"a": 13.707}, "sites": [["Gd", "16e", 0.0959, 0.0959, 0.0959], ["Gd", "24f", 0.3099, 0, 0], ["Gd", "24g", 0.5591, 0.25, 0.25], ["Ru", "16e", 0.8873, 0.8873, 0.8873], ["Cd", "16e", 0.3292, 0.3292, 0.3292]], "relaxed_in": "r²SCAN", "starting_structure": "a calculated one from the Open Quantum Materials Database"}, "ground_state": {"method": "r²SCAN", "program": "dft", "energy_above_hull_meV_per_atom": 0, "magnetic_order": "ferromagnetic", "kind_of_order_is_decided_in_this_method": false}, "notes_on_the_results": {"notes": ["No hyperfine field is given, since in our tests at Eu and Gd its contact part was 3 to 8 times the whole measured field.", "The remaining notes are on the crystal's structure and ground state.", "The magnetic order is undecided, since the lowest states are too close to rank with confidence."]}, "run_times": {"this_property": ["r²SCAN single point with electric field gradients, 2 runs (24 atoms, spin-polarised): 65 s (5×5×5 k-mesh) and 2.9 min (7×7×7 k-mesh) on 16 vCPUs (AMD EPYC)."]}}